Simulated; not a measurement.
{"formula": "ScTa5C5", "space_group": "C2/m", "property": "electric field gradients and quadrupole couplings", "method": {"name": "r²SCAN", "program": "dft", "known_error": "In our tests on 74 crystals, 83 quadrupole couplings of various elements lay typically 10% from the measured ones, and within 25% four times in five, though small ones can be far off."}, "notes": ["The gradients are for atoms at rest. Vzz is the tensor's principal value of largest size. A coupling is the size of eQVzz/h, for the isotope's tabulated quadrupole moment Q (Stone, IAEA, INDC(NDS)-0833, 2021). A site's number counts its element's sites in the structure's order.", "Spin–orbit coupling is left out, which can move the gradients at and beside Ta. In our tests it moved some heavy elements' by next to nothing, and Bi's in Bi₂Se₃ by over half."], "caution": "Some of these results are doubtful; see the notes after them.", "structure": {"cell": {"a": 9.923, "b": 4.494, "c": 6.274, "beta": 108.54}, "sites": [["Sc", "2a", 0, 0, 0], ["Ta", "2c", 0, 0, 0.5], ["Ta", "4i", 0.3304, 0, 0.1608], ["Ta", "4i", 0.331, 0, 0.6696], ["C", "2b", 0, 0.5, 0], ["C", "4i", 0.1684, 0, 0.3389], ["C", "4i", 0.1718, 0, 0.8318]], "relaxed_in": "r²SCAN", "starting_structure": "a calculated one from the Alexandria database"}, "values": {"sites": {"Sc": {"Vzz_1e21_V_per_m2": 0.8, "asymmetry": 0.07, "Vzz_axis": "towards a neighbouring C", "isotope": "45Sc", "quadrupole_coupling_size_MHz": 4.24, "highest_NQR_line_MHz": 0.908}, "Ta1": {"Vzz_1e21_V_per_m2": 28.4, "asymmetry": 0.45, "isotope": "181Ta", "quadrupole_coupling_size_MHz": 2178, "highest_NQR_line_MHz": 457}, "Ta2": {"Vzz_1e21_V_per_m2": 11.2, "asymmetry": 0.78, "isotope": "181Ta", "quadrupole_coupling_size_MHz": 857, "highest_NQR_line_MHz": 172}, "Ta3": {"Vzz_1e21_V_per_m2": -12.8, "asymmetry": 0.52, "isotope": "181Ta", "quadrupole_coupling_size_MHz": 984, "highest_NQR_line_MHz": 205}, "C1": {"Vzz_1e21_V_per_m2": -0.51, "asymmetry": 0.4}, "C2": {"Vzz_1e21_V_per_m2": -0.31, "asymmetry": 0.91}, "C3": {"Vzz_1e21_V_per_m2": 0.41, "asymmetry": 0.17}}}, "ground_state": {"method": "r²SCAN", "program": "dft", "energy_above_hull_meV_per_atom": 28, "magnetic_order": "none"}, "notes_on_the_results": {"notes": ["At Ta1, Ta2, Ta3, C1, C2 and C3, a coarser mesh of k-points may change the gradient by up to a quarter, or by 0.04 × 10²¹ V/m² where it is small.", "Where the asymmetry is near 1, Vzz's sign and axis say little."]}, "run_times": {"this_property": ["r²SCAN single point with electric field gradients, 2 runs (11 atoms): 11 s (784 k-points) and 16 s (1,470 k-points) on 16 vCPUs (AMD EPYC)."]}}